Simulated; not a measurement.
{"formula": "Mg3NiPd2Ga3", "space_group": "P-62m", "property": "electric field gradients and quadrupole couplings", "method": {"name": "r²SCAN", "program": "our DFT code", "known_error": "In our tests on 74 crystals, 83 quadrupole couplings of various elements lay typically 10% from the measured ones, and within 25% four times in five, though small ones can be far off."}, "notes": ["The gradients are for atoms at rest. Vzz is the tensor's principal value of largest size. A coupling is the size of eQVzz/h, for the isotope's tabulated quadrupole moment Q (Stone, IAEA, INDC(NDS)-0833, 2021).", "The gradient at Pd is what is left of large parts that cancel. In our repeats of gradients over 0.3 × 10²¹ V/m² that passed our other checks, our DFT code's and VASP's sizes differed by over a quarter at 3 of 36 sites of Pd and 12 of 55 of Pt.", "The gradient at Ni is less sure than the known error says. In our repeats of gradients over 0.3 × 10²¹ V/m² that passed our other checks, our DFT code's and VASP's sizes differed by over a quarter at 17 of 48 sites of Ni and 12 of 44 of Ir, against 4% of all others."], "caution": "Some of these results are doubtful; see the notes after them.", "values": {"sites": {"Mg": {"Vzz_1e21_V_per_m2": -0.74, "asymmetry": 0.24, "isotope": "25Mg", "quadrupole_coupling_size_MHz": 3.55, "highest_NQR_line_MHz": 1.05}, "Ni": {"Vzz_1e21_V_per_m2": 3.35, "asymmetry": 0.0, "isotope": "61Ni", "quadrupole_coupling_size_MHz": 13.1, "highest_NQR_line_MHz": 6.55}, "Pd": {"Vzz_1e21_V_per_m2": 0.33, "asymmetry": 0.0, "isotope": "105Pd", "quadrupole_coupling_size_MHz": 5.3, "highest_NQR_line_MHz": 1.59}, "Ga": {"Vzz_1e21_V_per_m2": -4.38, "asymmetry": 0.43, "Vzz_axis": "at right angles to c", "isotope": "69Ga", "quadrupole_coupling_size_MHz": 18.1, "highest_NQR_line_MHz": 9.33}}}, "structure": {"cell": {"a": 7.196, "c": 3.138}, "sites": [["Mg", "3f", 0.3863, 0, 0], ["Ni", "1a", 0, 0, 0], ["Pd", "2d", "1/3", "2/3", 0.5], ["Ga", "3g", 0.7324, 0, 0.5]], "relaxed_in": "r²SCAN", "starting_structure": "a calculated one from the Alexandria database"}, "ground_state": {"method": "r²SCAN", "program": "our DFT code", "energy_above_hull_meV_per_atom": 38, "magnetic_order": "none"}, "notes_on_the_results": {"notes": ["By Löwdin's projections, Ga's p orbital along the axis of Vzz holds 0.95 electrons, and the two across it 0.87 each on average. These counts move charge from anions to cations, so they compare only between sites with like neighbours, and to about 0.03 electron. In our tests an imbalance of under 0.2 electron followed the gradient poorly.", "At Mg, Ni and Pd, a coarser mesh of k-points may change the gradient by up to a quarter, or by 0.04 × 10²¹ V/m² where it is small."]}, "run_times": {"this_property": ["Our DFT code, r²SCAN single point with electric field gradients (9 atoms, 3,744 k-points): 23 s on 16 vCPUs (AMD EPYC).", "Our DFT code, r²SCAN single point with electric field gradients (9 atoms, 1,620 k-points): 42 s on 4 vCPUs (AMD EPYC).", "Our DFT code, r²SCAN single point (9 atoms, 784 k-points): 33 s on 4 vCPUs (AMD EPYC).", "Together these used 11 vCPU-minutes."]}}